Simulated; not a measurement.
{"film": "ZrAl3", "face": "D0₂₃-ZrAl₃(110)", "precursor": "ZrCpCl3", "co_reactants": ["AlCl3", "H2"], "abbreviations": {"CpH": "cyclopentadiene, C5H6", "Cp": "cyclopentadienyl, C5H5"}, "about": "A calculated cycle of thermal atomic layer deposition (ALD), in growth on one face of the film itself, so it says nothing of nucleation on another material. Its values are calculated, and use a measurement only where they say so. The precursor and the process may never have been tried, and volatility wasn't calculated. * marks an adsorbed species, (g) a gas and (s) a solid. Formulas show which atoms are joined, and no multiple bonds.", "caveat": "In rev-vdW-DF2's tests of this slab with Cl, CO and an adatom, a finer k-mesh than the energies' moved an energy of adsorption by up to 0.03 eV (1.9%), a wider cell (where the site was the same) by 0.01 eV (0.7%), and more held layers by 0.05 eV (3.6%), where the percentages are of those energies' mean size. The film is taken to be this form of the crystal, though it may grow in another, or be amorphous.", "series": ["Thermal ALD on D0₂₃-ZrAl₃(110) with AlCl3 and then H2, in which the metal's precursor changes", "Thermal ALD on D0₂₃-ZrAl₃(110) from ZrCpCl3, in which the co-reactant changes", "Thermal ALD from ZrCpCl3 and AlCl3 and then H2, in which the film or its face changes"], "conditions": "ZrCpCl3 at 10 Pa for 2 s, then AlCl3 at 100 Pa for 10 s, then H2 at 100 Pa for 10 s, each followed by 5 s in vacuum. Single AlCl3 units are in equilibrium with larger molecules, which are taken to land as such units with no barrier.", "method": {"slab": "The slab was cut from the crystal at rev-vdW-DF2's lattice (a = 4.007, c = 17.296 Å), and is 8.6 Å thick, with its lowest 57% of atoms held and Al outermost. In rev-vdW-DF2 it had the lowest surface energy of 26 endings of 5 low-index faces that aren't polar, each in its smallest cell, at chemical potentials midway between those of the film's equilibria with its two neighbouring solids.", "dft": "Plane-wave PAW DFT in our DFT code. Each adsorbed fragment and each step was calculated alone on a slab about 11 to 14 Å wide. Learned potentials proposed poses and paths, and rev-vdW-DF2 gave the structures and the adsorbates' harmonic vibrations. r²SCAN+rVV10, optB88-vdW and RPBE are single points on those. optB88-vdW is close kin to rev-vdW-DF2, so their agreement shows little. RPBE has no dispersion, and can leave a molecule unbound on those structures, which acts as a false barrier to its landing, so its kinetics means little for bulky precursors.", "network": "The steps were listed by rule: the loss of each ligand, the scissions of small fragments, chosen transfers of H and of ligands, and the ways to volatile products. A step outside that list may be faster. A metal complex or silane that any of our cycles doses is taken only in the pose in which it lands, even where a step makes it on the face. Some have a form that is lower by 0.2 to about 2 eV, so such a step can be far too slow. A larger ligand breaks down only by the one or two routes that a rough search with the learned potential PET-MAD found easiest, and takes H in one order. That choice matters: for one Ru precursor, adding other cycles' carbon fragments cut the growth 7 to 600 times, and the precursor's own deposition thousands of times. The co-reactant by itself runs on all this cycle's steps, which depend on the precursor's ligands, so its own deposit, and whether growth counts as self-limited, can differ greatly between cycles on one face.", "rates": "Harmonic transition-state theory, on the adsorbates' own modes less a saddle's lowest, with those under 50 cm⁻¹ raised to that, and ideal gases with their full entropy. There's no tunnelling, and equivalent paths count once. Diffusion and a molecule's landing in its adsorbed state are assumed to have no barrier. An atom joins or leaves a solid, with no barrier, as a bare adatom. On a flat face a lone one usually lies well above the solid, so the last ligand may leave more easily at a real step or island. A metal atom can also do so with one of the face's O, as at a kink, and in a further run with one halogen. Either can give etching, which may or may not be real. Where DFT's layers of a compound film's own elements, or of Al or Zn, gather into islands, atoms also pass straight between those and the solids, which can speed etching as well as growth, though a step's values are a lone adatom's. Other atoms first have to leave theirs.", "simulation": "Our own mean-field rate equations, with 15 sites a nm² and nothing fitted to measurements, ran from the clean face for up to 100 cycles. Residues can go on building up for thousands, so even a growth that isn't marked as still changing may later fall, or stop. By-products never return, one with a metal, Si or B but no C or H leaves no faster than its vapour pressure in that functional allows (where it isn't also a reactant, and the calculated solids and 100 Pa of O2 can make it up; RPBE's is often many powers of ten above the others', and can give false etching), and the face keeps its structure. In a cycle, residues stay on top and block the face, and a solid that their chemical potentials favour is only noted. The precursor was also run by itself, on the steps that all its cycles on this face share, and once more with its metal's carbides, nitrides, oxides and phosphides free to grow and one atomic layer of the film within reach. Any carbon of its own can also become graphite, with no barrier, in a third such run, and in no other. In those three its own O, and its N except on a nitride, are crowded as its other fragments are. No other solid has a surface of its own, so the model can miss the growth of an oxide that ends a real window. The cycles ended sooner only where they repeated exactly, or were very slow to integrate. Any others are marked as still changing if their deposit varied by over 5% plus 0.005 atoms a nm² in the last 30, unless they swing. A swing's mean can depend on the time steps. The metal and each calculated compound of the film's two elements can grow, with no barrier to nucleation or to mixing, though a bare metal atom reaches a compound only through its pure solid, and one atomic layer of the earlier film can react in each cycle, or in the whole of a reactant's run by itself. Many windows rest on that depth. Bare foreign adatoms that are under 1e-20 a site name no solid, unless the face also holds islands of them, or bare carbon chains.", "crowding": "A fragment's binding weakens as in DFT's layers of it, or of one with the same two or more atoms other than H, and steeply beyond the densest, which a small cell can make too sharp for a large ligand. Any other, and NH3, is raised by the layer's spreading pressure times its van der Waals footprint, and if it's volatile by at most its binding. Any attraction in DFT's layers is left out, unless single atoms gather into islands. A gas with a calculated vapour pressure counts as volatile above 1e-4 Pa, a sharp switch that can itself start or stop the growth. Only this cycle's own layers lend their curves, so another cycle on this face may crowd the same fragment differently. A molecule that may lie on top of the layer takes almost no room, so one that evaporates slowly can pile up past a layer. A metal complex's saddle is raised as its reactants are, and any other by the mean of its two sides. There are no hydrogen bonds between unlike species, so NH3 and H2O are hindered too much. In 5678 of our rev-vdW-DF2 calculations of a fragment or a saddle in a layer of another, made after this rule was chosen, the mean rise was 0.52 eV, and 0.80 eV by this rule, whose mean error was 0.50 eV (77% of the rises' mean size). 40% of those layers were of O, CO, Cl or F, and 75% on pure metals. A full layer can jam, since a step's products need their whole size in it, which can give a false lack of growth. Growth can be very sensitive to those sizes: making one residue 7% smaller cut one cycle's a hundredfold, and giving fragments that differ only in H their own sizes, in place of one, moved some onsets by over 200 K, in several functionals alike. The model also assumes that H crowds only H, that bare metal atoms crowd only each other, that a co-reactant's own O, N, halogen, Si, B, Al or Zn species crowd only each other (but for O beside a halide or oxide precursor), and that all the rest crowd each other. In DFT's layers those groups do crowd each other. The assumption stands in for a real layer's defects and for reactions on top of it, so the groups' amounts can add up to more than a real face holds. One further run has a single group. Where a layer was calculated in two cells, and its lone fragment binds more strongly in the wider one than in the narrower, that gain is left out, as is any smaller repulsion."}, "checks_against_measurements": ["This model missed our pass mark against published processes (70% of each outcome right, and temperatures within 50 K, better than guessing their median and 75% in order). So did an earlier version, whose cases guided its changes. It ran at its own doses, on flat faces, and is fitted to no case, but wasn't built blind to any. Growth counted, self-limited or not, at any temperature that the paper tried, unless one foreign solid stayed favoured. The figures are rev-vdW-DF2's. Its new cases are too few for a pass. Of 6 processes that grew the metal, it grew it in 3, but all of those are just old cases with one more dose. In 6 that grew an oxide or a nitride, it grew no metal, but nothing else either. For 7 precursors, its temperatures of decomposition were a mean 219 K from the published ones (42% of the absolute temperature; +162 K with its sign), or 120 K (23%; +40 K) if their carbon can become graphite, against 85 K for guessing their median. Many of the published ones are only upper bounds, and one is disputed. On the old cases, which are no test of the changes, it grew the metal in 19 of the 24 that did (RPBE in 4, and rev-vdW-DF2 in 2 if every adsorbate crowds every other), and wrongly in 3 of the 11 that didn't. It was off by 78 K (16%; +58 K) in 18 lowest reported temperatures of growth, against 47 K for guessing, and by 267 K (50%; +255 K) in 8 of decomposition, or 126 K (24%; +37 K) with graphite, against 86 K. Temperatures outside 50 to 650 °C count as those ends, and without graphite 9 of the 15 precursors didn't decompose below 650 °C. Most of the processes that grew the metal burn the ligands of Ru, Rh or Ir, and none confirms the model's growth from a chloride, or of a silicide or an aluminide.", "The model also missed our pass mark on published processes for Co, Cu, Ni, Pt, W and four nitrides, with no silicide or aluminide among them. They were listed beforehand, but the model was then changed after runs on closely related cycles, and a few weren't calculated. In rev-vdW-DF2 it grew the metal in 13 of 15 that did (7 if every adsorbate crowds every other, and 4 in RPBE), though two of those were only a Cu precursor's own decomposition. The count stayed at 13 until more of nitrogen's steps were added, which made it 14, but that came after these results had been seen, so the gain is no test. It grew the metal in just 2 of 12 more that had been set aside as poorer tests. It grew a conducting nitride in 2 of 10 that did, and only from 450 °C. Of 28 that gave an oxide, another nitride or nothing, it wrongly grew the conductor in 11 (4 with that crowding), and nothing in 14. With O₂ or O₃ as the only co-reactant, all 12 processes of Co, Cu, Ni and W really gave oxides, but it gave the metal in 7. It was off by a mean 122 K (23% of the absolute temperature; +89 K with its sign) in 11 lowest reported temperatures of growth, most of all on the nitrides, against 79 K for guessing their median. In 11 temperatures of decomposition, many only bounds and none on Cu or Ni, it was off by 264 K (51%; +264 K), or 135 K (26%; +84 K) with graphite, against 66 K. Those figures count as 650 °C the 2 that didn't grow below that, and the 7 that didn't decompose (1 with graphite).", "Against the tabulated enthalpies of 26 whole reactions of 12 precursors (halides, carbonyls and RuO₄), for each molecule of precursor, the mean absolute error was 1.57 eV (47% of the mean size) in rev-vdW-DF2, 1.59 (47%) in r²SCAN+rVV10, 1.94 (57%) in optB88-vdW and 1.76 (52%) in RPBE. Every one was too far uphill in every method, so the methods' spread doesn't show this error. VASP repeated three of them in all but RPBE, and was a further 0.05 to 0.36 eV uphill (2% to 13% of the error). In rev-vdW-DF2, 93 differences between them of over 0.3 eV (5.1 on average) were 15% off, and 95% had the right sign. So rev-vdW-DF2 missed our pass mark (0.5 eV and 15%). For 3 that burn two precursors' ligands, the mean absolute error was 5.53 eV (8.9% of the mean size) in rev-vdW-DF2, 4.46 (7.1%) in r²SCAN+rVV10, 5.67 (9.1%) in optB88-vdW and 4.88 (7.8%) in RPBE. So rev-vdW-DF2 missed our pass mark (the same).", "Against 15 barriers of small molecules on Ru, Rh, Ir and NiAl, derived from measurements (three are those of functionals that match molecular beams, one of them RPBE), the mean absolute error was 0.41 eV (46% of the mean size) in rev-vdW-DF2, 0.50 (55%) in r²SCAN+rVV10, 0.35 (39%) in optB88-vdW and 0.16 (18%) in RPBE. On average rev-vdW-DF2 put the 7 from the gas 0.56 eV (77%) too low, the 5 splittings on the surface 0.29 eV (31%) too low and the 3 recombinations 0.28 eV (22%) too high. In rev-vdW-DF2, 29 differences between them of over 0.2 eV (0.87 on average) were 58% off, and 86% had the right sign. So rev-vdW-DF2 missed our pass mark (0.2 eV and 25%, with differences under 50% off and 85% right in sign). RPBE met it. Trends between faces are barely tested. No measured case had a halogen, a precursor or a large ligand, or was on Mo or a silicide.", "Against 9 binding energies of H, O and small molecules on Ru, Rh and Ir, derived from measurements, the mean absolute error was 0.33 eV (29% of the mean size) in rev-vdW-DF2, 0.49 (43%) in r²SCAN+rVV10, 0.33 (29%) in optB88-vdW and 0.29 (25%) in RPBE. In rev-vdW-DF2, all of them were too strong. RPBE's error is mostly that of NH₃ and two alkanes, which it binds too weakly or not at all. In rev-vdW-DF2, 7 differences between them of over 0.2 eV (0.61 on average) were 25% off, and 100% had the right sign. So rev-vdW-DF2 missed our pass mark (0.2 eV and 25%, with differences under 50% off and 85% right in sign). Trends between faces are barely tested. No measured case had a halogen, a precursor or a large ligand, or was on Mo or a compound."], "this_network": {"fragments": 65, "steps": {"with a saddle": 86, "with no saddle on their lowest proposed path": 3, "with an estimated top": 5, "dropped, since a fragment of theirs falls apart by itself": 1}, "layers": 12}, "how_steps_are_given": "Each functional's list is the reaction energy and the barrier (electronic, in eV), and log10 of the rate constant per second at 200, 300 and 400 °C. All are for the bare face, and count from reactants that lie apart, so crowding changes them. A rate is the constant times each reactant's coverage, and a landing's is for one site at its dose's pressure. The bonds and the prefactor are rev-vdW-DF2's, and the prefactor goes with the electronic barrier at 300 °C. The lists of fastest steps rank only scissions, chosen transfers and desorption, and not additions or most other reverse steps, which may be faster.", "cycle": {"simulation": "rev-vdW-DF2's at 400 °C", "outcome": "etching, with solid C favoured; a dose converts or removes nearly all of the main solid within reach, so the amounts may depend on that assumed depth", "route": "A closed route for one unit of film, which doesn't run at any useful rate. It's pieced together from the commonest steps in any of that simulation's cycles, with a preference for taking up a co-reactant and for ordinary by-products.", "net": {"reaction": "ZrCpCl3(g) + 2 [AlCl3]2(g) + 13/2 H2(g) → ZrAl3(s) + AlCl3(g) + CpH(g) + 12 HCl(g)", "electronic energy, and free energy at 200, 300 and 400 °C with each gas at 1 bar, in eV": {"rev-vdW-DF2": [15.15, 11.91, 11.24, 10.58], "r²SCAN+rVV10": [16.11, 12.86, 12.19, 11.54], "optB88-vdW": [16.3, 13.05, 12.38, 11.73], "RPBE": [13.86, 10.62, 9.95, 9.3]}, "agreement": "The functionals agree on the sign at 300 °C, where they differ by up to 2.43 eV, or 21% of its mean size."}, "doses": [{"dose": "ZrCpCl3", "sum": "5/3 ZrAl3(s) + ZrCpCl3(g) → 4/3 Zr2Al3(s) + AlCl3(g) + CCHCHCC* + 3/2 H2(g)", "steps": [{"step": "ZrCpCl3(g) → ZrCpCl3*", "rev-vdW-DF2": [-1.64, 0.0, 3.7, 3.7, 3.6], "r²SCAN+rVV10": [-1.73, 0.0, 3.7, 3.7, 3.6], "optB88-vdW": [-1.66, 0.0, 3.7, 3.7, 3.6], "RPBE": [-0.15, 0.0, -0.9, -0.9, -0.9]}, {"step": "ZrCpCl3* → Zr(cyclo[CCHCHCHCH])Cl3* + H*", "note": "In DFT further bonds parted beyond its top.", "rev-vdW-DF2": [-0.26, 0.88, 4.7, 6.0, 7.0], "r²SCAN+rVV10": [-0.29, 0.9, 4.4, 5.8, 6.8], "optB88-vdW": [-0.23, 0.94, 4.1, 5.5, 6.6], "RPBE": [-0.05, 1.04, 3.0, 4.6, 5.8], "bonds_at_the_saddle": "C–H 1.49 Å", "log10_prefactor": 13.8}, {"step": "Zr(cyclo[CCHCHCHCH])Cl3* → ZrCl3* + cyclo[CCHCHCHCH]*", "rev-vdW-DF2": [1.02, 1.48, -1.0, 1.7, 3.6], "r²SCAN+rVV10": [1.18, 1.65, -2.8, 0.3, 2.4], "optB88-vdW": [0.98, 1.39, 0.0, 2.6, 4.4], "RPBE": [0.67, 1.13, 2.7, 4.8, 6.3], "bonds_at_the_saddle": "Zr–C 4.09 Å", "log10_prefactor": 14.7}, {"step": "cyclo[CCHCHCHCH]* → cyclo[CCCHCHCH]* + H*", "rev-vdW-DF2": [-0.02, 0.97, 3.9, 5.4, 6.5], "r²SCAN+rVV10": [-0.03, 0.94, 4.2, 5.6, 6.7], "optB88-vdW": [0.04, 1.06, 2.9, 4.6, 5.8], "RPBE": [0.32, 1.26, 0.8, 2.8, 4.3], "bonds_at_the_saddle": "C–H 1.59 Å", "log10_prefactor": 14.0}, {"step": "cyclo[CCCHCHCH]* → CCHCHCHC*", "rev-vdW-DF2": [0.64, 0.98, 3.2, 5.0, 6.3], "r²SCAN+rVV10": [0.59, 1.03, 2.6, 4.5, 5.9], "optB88-vdW": [0.51, 0.91, 3.9, 5.6, 6.8], "RPBE": [0.65, 0.95, 3.5, 5.3, 6.5], "bonds_at_the_saddle": "C–C 2.25 Å", "log10_prefactor": 13.6}, {"step": "CCHCHCHC* → CCHCHCC* + H*", "rev-vdW-DF2": [0.2, 1.01, 3.7, 5.4, 6.5], "r²SCAN+rVV10": [0.18, 1.13, 2.4, 4.3, 5.6], "optB88-vdW": [0.2, 1.05, 3.3, 5.0, 6.2], "RPBE": [0.32, 1.18, 1.9, 3.8, 5.2], "bonds_at_the_saddle": "C–H 1.52 Å", "log10_prefactor": 14.2}, {"step": "ZrCl3* → ZrCl2* + Cl*", "rev-vdW-DF2": [-0.16, 0.39, 8.4, 9.1, 9.6], "r²SCAN+rVV10": [-0.21, 0.43, 8.0, 8.8, 9.3], "optB88-vdW": [-0.16, 0.39, 8.4, 9.2, 9.7], "RPBE": [-0.35, 0.36, 8.7, 9.4, 9.8], "bonds_at_the_saddle": "Zr–Cl 3.37 Å", "log10_prefactor": 12.5}, {"step": "ZrCl2* → ZrCl* + Cl*", "rev-vdW-DF2": [0.1, 0.7, 5.1, 6.4, 7.3], "r²SCAN+rVV10": [0.11, 0.77, 4.4, 5.8, 6.8], "optB88-vdW": [0.1, 0.69, 5.2, 6.5, 7.4], "RPBE": [0.0, 0.65, 5.7, 6.9, 7.7], "bonds_at_the_saddle": "Zr–Cl 3.36 Å", "log10_prefactor": 12.6}, {"step": "ZrCl* → Zr* + Cl*", "rev-vdW-DF2": [0.76, 1.24, -0.8, 1.5, 3.1], "r²SCAN+rVV10": [0.78, 1.34, -1.9, 0.6, 2.3], "optB88-vdW": [0.79, 1.25, -0.9, 1.4, 3.0], "RPBE": [0.86, 1.34, -1.9, 0.6, 2.4], "bonds_at_the_saddle": "Zr–Cl 3.53 Å", "log10_prefactor": 12.4}, {"step": "2 H* → H2*", "times": "3/2", "note": "Its top is the highest of several saddles.", "rev-vdW-DF2": [0.5, 1.0, 2.9, 4.7, 6.0], "r²SCAN+rVV10": [0.6, 1.1, 1.8, 3.8, 5.2], "optB88-vdW": [0.48, 1.07, 2.1, 4.1, 5.5], "RPBE": [0.38, 1.03, 2.6, 4.5, 5.8], "bonds_at_the_saddle": "H–H 1.08 Å", "log10_prefactor": 13.5}, {"step": "H2* → H2(g)", "times": "3/2", "rev-vdW-DF2": [0.06, 0.06, 11.4, 11.4, 11.3], "r²SCAN+rVV10": [0.05, 0.05, 11.5, 11.4, 11.4], "optB88-vdW": [0.07, 0.07, 11.3, 11.3, 11.2], "RPBE": [-0.01, 0.0, 12.1, 11.9, 11.8], "log10_prefactor": 11.9}, {"step": "Zr* → Zr(s)", "reaction_energy_eV": {"rev-vdW-DF2": -0.55, "r²SCAN+rVV10": -0.43, "optB88-vdW": -0.56, "RPBE": -0.34}}, {"step": "2/3 ZrAl3(s) → 1/3 Zr2Al3(s) + Al*", "times": "5/2", "reaction_energy_eV": {"rev-vdW-DF2": 0.47, "r²SCAN+rVV10": 0.51, "optB88-vdW": 0.44, "RPBE": 0.42}}, {"step": "4/3 Zr(s) + Al* → 1/3 Zr4Al3(s)", "times": "3/4", "reaction_energy_eV": {"rev-vdW-DF2": -1.11, "r²SCAN+rVV10": -1.28, "optB88-vdW": -1.08, "RPBE": -1.08}}, {"step": "1/3 Zr4Al3(s) + Al* → 2/3 Zr2Al3(s)", "times": "3/4", "reaction_energy_eV": {"rev-vdW-DF2": -0.67, "r²SCAN+rVV10": -0.76, "optB88-vdW": -0.67, "RPBE": -0.64}}, {"step": "Al* + Cl* → AlCl*", "rev-vdW-DF2": [0.34, 0.62, 6.2, 7.3, 8.1], "r²SCAN+rVV10": [0.29, 0.7, 5.2, 6.5, 7.5], "optB88-vdW": [0.33, 0.59, 6.4, 7.5, 8.3], "RPBE": [0.24, 0.61, 6.2, 7.4, 8.2], "bonds_at_the_saddle": "Al–Cl 2.81 Å", "log10_prefactor": 12.7}, {"step": "AlCl* + Cl* → AlCl2*", "rev-vdW-DF2": [-0.1, 0.17, 10.8, 11.2, 11.4], "r²SCAN+rVV10": [-0.02, 0.27, 9.8, 10.3, 10.6], "optB88-vdW": [-0.12, 0.15, 11.0, 11.3, 11.5], "RPBE": [-0.02, 0.21, 10.3, 10.8, 11.0], "bonds_at_the_saddle": "Al–Cl 3.08 Å", "log10_prefactor": 12.6}, {"step": "AlCl2* + Cl* → AlCl3*", "rev-vdW-DF2": [0.02, 0.16, 10.7, 11.0, 11.2], "r²SCAN+rVV10": [-0.03, 0.16, 10.6, 10.9, 11.1], "optB88-vdW": [-0.02, 0.15, 10.8, 11.1, 11.3], "RPBE": [0.08, 0.23, 9.9, 10.3, 10.6], "bonds_at_the_saddle": "Al–Cl 2.97 Å", "log10_prefactor": 12.4}, {"step": "AlCl3* → AlCl3(g)", "rev-vdW-DF2": [2.21, 2.21, -6.4, -2.5, 0.3], "r²SCAN+rVV10": [2.31, 2.31, -7.4, -3.3, -0.4], "optB88-vdW": [2.2, 2.2, -6.2, -2.3, 0.4], "RPBE": [1.38, 1.38, 2.5, 4.9, 6.5], "log10_prefactor": 17.0}]}, {"dose": "AlCl3", "sum": "4/3 Zr2Al3(s) + 2 [AlCl3]2(g) → 8/3 ZrAl3(s) + 12 Cl*", "steps": [{"step": "[AlCl3]2(g) → 2 AlCl3*", "times": "2", "rev-vdW-DF2": [-3.17, 0.0, 4.6, 3.9, 2.5], "r²SCAN+rVV10": [-3.18, 0.0, 4.7, 4.5, 3.7], "optB88-vdW": [-3.1, 0.0, 4.7, 4.1, 2.8], "RPBE": [-1.85, 0.0, 2.6, 1.1, 0.0]}, {"step": "AlCl3* → AlCl2* + Cl*", "times": "4", "rev-vdW-DF2": [-0.02, 0.14, 11.3, 11.6, 11.8], "r²SCAN+rVV10": [0.03, 0.19, 10.8, 11.2, 11.4], "optB88-vdW": [0.02, 0.16, 11.1, 11.4, 11.6], "RPBE": [-0.08, 0.15, 11.2, 11.5, 11.7], "bonds_at_the_saddle": "Al–Cl 2.97 Å", "log10_prefactor": 12.8}, {"step": "AlCl2* → AlCl* + Cl*", "times": "4", "rev-vdW-DF2": [0.1, 0.26, 9.9, 10.4, 10.7], "r²SCAN+rVV10": [0.02, 0.29, 9.6, 10.2, 10.6], "optB88-vdW": [0.12, 0.26, 9.9, 10.4, 10.7], "RPBE": [0.02, 0.23, 10.2, 10.7, 11.0], "bonds_at_the_saddle": "Al–Cl 3.08 Å", "log10_prefactor": 12.7}, {"step": "AlCl* → Al* + Cl*", "times": "4", "rev-vdW-DF2": [-0.34, 0.27, 9.5, 10.0, 10.3], "r²SCAN+rVV10": [-0.29, 0.42, 7.9, 8.7, 9.2], "optB88-vdW": [-0.33, 0.27, 9.5, 10.0, 10.3], "RPBE": [-0.24, 0.37, 8.5, 9.1, 9.6], "bonds_at_the_saddle": "Al–Cl 2.81 Å", "log10_prefactor": 12.4}, {"step": "1/3 Zr2Al3(s) + Al* → 2/3 ZrAl3(s)", "times": "4", "reaction_energy_eV": {"rev-vdW-DF2": -0.47, "r²SCAN+rVV10": -0.51, "optB88-vdW": -0.44, "RPBE": -0.42}}]}, {"dose": "H2", "sum": "CCHCHCC* + 8 H2(g) + 12 Cl* → CpH(g) + 12 HCl(g)", "steps": [{"step": "H2(g) → H2*", "times": "8", "rev-vdW-DF2": [-0.06, 0.0, 5.8, 5.7, 5.7], "r²SCAN+rVV10": [-0.05, 0.0, 5.8, 5.7, 5.7], "optB88-vdW": [-0.07, 0.0, 5.8, 5.7, 5.7], "RPBE": [0.01, 0.01, 5.8, 5.7, 5.7]}, {"step": "H2* → 2 H*", "times": "8", "note": "Its top is the highest of several saddles.", "rev-vdW-DF2": [-0.5, 0.49, 5.4, 6.1, 6.6], "r²SCAN+rVV10": [-0.6, 0.51, 5.2, 6.0, 6.5], "optB88-vdW": [-0.48, 0.59, 4.4, 5.3, 5.9], "RPBE": [-0.38, 0.65, 3.7, 4.7, 5.4], "bonds_at_the_saddle": "H–H 1.08 Å", "log10_prefactor": 10.4}, {"step": "CCHCHCC* + H* → CCHCHCHC*", "rev-vdW-DF2": [-0.2, 0.8, 4.2, 5.6, 6.7], "r²SCAN+rVV10": [-0.18, 0.96, 2.5, 4.3, 5.6], "optB88-vdW": [-0.2, 0.85, 3.7, 5.3, 6.4], "RPBE": [-0.32, 0.86, 3.6, 5.2, 6.3], "bonds_at_the_saddle": "C–H 1.52 Å", "log10_prefactor": 12.7}, {"step": "CCHCHCHC* → cyclo[CCCHCHCH]*", "rev-vdW-DF2": [-0.64, 0.34, 9.3, 10.0, 10.4], "r²SCAN+rVV10": [-0.59, 0.44, 8.2, 9.1, 9.6], "optB88-vdW": [-0.51, 0.4, 8.7, 9.4, 10.0], "RPBE": [-0.65, 0.3, 9.8, 10.3, 10.7], "bonds_at_the_saddle": "C–C 2.25 Å", "log10_prefactor": 13.0}, {"step": "cyclo[CCCHCHCH]* + H* → cyclo[CCHCHCHCH]*", "rev-vdW-DF2": [0.02, 1.0, 2.6, 4.5, 5.8], "r²SCAN+rVV10": [0.03, 0.97, 2.9, 4.7, 6.0], "optB88-vdW": [-0.04, 1.03, 2.3, 4.2, 5.6], "RPBE": [-0.32, 0.94, 3.1, 4.9, 6.2], "bonds_at_the_saddle": "C–H 1.59 Å", "log10_prefactor": 13.2}, {"step": "cyclo[CCHCHCHCH]* + H* → (Cp)*", "rev-vdW-DF2": [-0.28, 0.95, 3.2, 4.9, 6.1], "r²SCAN+rVV10": [-0.3, 0.99, 2.8, 4.5, 5.8], "optB88-vdW": [-0.25, 1.07, 1.9, 3.8, 5.2], "RPBE": [-0.3, 1.12, 1.4, 3.4, 4.9], "bonds_at_the_saddle": "C–H 1.67 Å", "log10_prefactor": 13.2}, {"step": "(Cp)* + H* → CpH*", "rev-vdW-DF2": [0.21, 1.08, 1.1, 3.0, 4.4], "r²SCAN+rVV10": [0.28, 1.16, 0.2, 2.3, 3.8], "optB88-vdW": [0.19, 1.13, 0.6, 2.7, 4.1], "RPBE": [0.18, 1.18, 0.1, 2.2, 3.7], "bonds_at_the_saddle": "C–H 1.43 Å", "log10_prefactor": 12.6}, {"step": "CpH* → CpH(g)", "rev-vdW-DF2": [1.19, 1.19, 5.3, 7.4, 8.8], "r²SCAN+rVV10": [1.22, 1.22, 5.1, 7.2, 8.6], "optB88-vdW": [1.25, 1.25, 4.8, 6.9, 8.4], "RPBE": [0.38, 0.38, 13.0, 13.1, 13.1], "log10_prefactor": 17.9}, {"step": "Cl* + H* → HCl*", "times": "12", "rev-vdW-DF2": [1.85, 1.92, -6.4, -2.9, -0.5], "r²SCAN+rVV10": [1.98, 2.08, -8.1, -4.3, -1.7], "optB88-vdW": [1.88, 1.98, -7.1, -3.5, -0.9], "RPBE": [1.66, 1.87, -6.0, -2.6, -0.2], "bonds_at_the_saddle": "Cl–H 1.48 Å", "log10_prefactor": 13.9}, {"step": "HCl* → HCl(g)", "times": "12", "rev-vdW-DF2": [0.26, 0.26, 11.2, 11.6, 11.8], "r²SCAN+rVV10": [0.25, 0.25, 11.3, 11.7, 11.9], "optB88-vdW": [0.29, 0.29, 11.0, 11.4, 11.6], "RPBE": [0.04, 0.04, 13.0, 13.1, 13.1], "log10_prefactor": 13.9}]}]}, "competing_reactions": {"fastest_steps_of_each_reactant_and_ligand": {"ZrCpCl3*": [{"step": "ZrCpCl3* + AlCl2* → ZrCpCl2* + AlCl3*", "note": "Its lowest proposed path had no saddle. Any further barrier is the height of a pose on that path over the lowest one.", "rev-vdW-DF2": [-0.49, 0.09, 11.7, 12.0, 12.2], "r²SCAN+rVV10": [-0.54, 0.08, 11.9, 12.1, 12.3], "optB88-vdW": [-0.48, 0.07, 12.0, 12.2, 12.3], "RPBE": [-0.57, 0.25, 10.1, 10.6, 11.0], "log10_prefactor": 12.8}, {"step": "ZrCpCl3* → ZrCpCl2* + Cl*", "rev-vdW-DF2": [-0.51, 0.1, 11.6, 11.8, 11.9], "r²SCAN+rVV10": [-0.52, 0.12, 11.4, 11.6, 11.7], "optB88-vdW": [-0.47, 0.11, 11.5, 11.7, 11.9], "RPBE": [-0.65, 0.07, 11.9, 12.1, 12.2], "bonds_at_the_saddle": "Zr–Cl 3.22 Å", "log10_prefactor": 12.7}, {"step": "ZrCpCl3* + Al* → ZrCpCl2* + AlCl*", "rev-vdW-DF2": [-0.16, 0.58, 6.7, 7.7, 8.5], "r²SCAN+rVV10": [-0.23, 0.67, 5.7, 7.0, 7.8], "optB88-vdW": [-0.14, 0.58, 6.7, 7.7, 8.5], "RPBE": [-0.41, 0.59, 6.6, 7.7, 8.5], "bonds_at_the_saddle": "Zr–Cl 3.39 Å, Cl–Al 2.74 Å", "log10_prefactor": 12.9}, {"step": "ZrCpCl3* → ZrCpCl3(g)", "rev-vdW-DF2": [1.64, 1.64, 1.7, 4.6, 6.6], "r²SCAN+rVV10": [1.73, 1.73, 0.8, 3.8, 5.9], "optB88-vdW": [1.66, 1.66, 1.5, 4.4, 6.4], "RPBE": [0.15, 0.15, 13.0, 13.1, 13.1], "log10_prefactor": 19.0}], "AlCl3*": [{"step": "AlCl3* → AlCl2* + Cl*", "values": "as above"}, {"step": "ZrCpCl3* + AlCl3* → ZrCpCl2* + AlCl4*", "note": "In DFT further bonds parted beyond its top.", "rev-vdW-DF2": [-0.08, 0.49, 6.6, 7.6, 8.2], "r²SCAN+rVV10": [-0.06, 0.51, 6.4, 7.4, 8.1], "optB88-vdW": [-0.04, 0.52, 6.4, 7.4, 8.0], "RPBE": [-0.08, 0.73, 4.1, 5.5, 6.4], "bonds_at_the_saddle": "Zr–Cl 3.12 Å, Cl–Al 2.54 Å", "log10_prefactor": 11.9}, {"step": "AlCl3* → AlCl3(g)", "values": "as above"}], "H2*": [{"step": "H2* → H2(g)", "values": "as above"}, {"step": "H2* → 2 H*", "values": "as above"}, {"step": "H2* + Cl* → HCl* + H*", "note": "Its top is the highest of several saddles.", "rev-vdW-DF2": [1.34, 1.49, -5.1, -2.6, -0.8], "r²SCAN+rVV10": [1.38, 1.57, -6.0, -3.3, -1.4], "optB88-vdW": [1.39, 1.57, -6.0, -3.3, -1.4], "RPBE": [1.29, 1.59, -6.3, -3.5, -1.6], "bonds_at_the_saddle": "H–H 1.24 Å, H–Cl 1.44 Å", "log10_prefactor": 10.5}], "(Cp)*": [{"step": "(Cp)* → cyclo[CCHCHCHCH]* + H*", "rev-vdW-DF2": [0.28, 1.22, 1.5, 3.5, 4.9], "r²SCAN+rVV10": [0.3, 1.29, 0.8, 2.9, 4.4], "optB88-vdW": [0.25, 1.32, 0.5, 2.7, 4.2], "RPBE": [0.3, 1.41, -0.5, 1.8, 3.4], "bonds_at_the_saddle": "C–H 1.67 Å", "log10_prefactor": 14.2}]}, "the_precursor_alone": {"about": "One dose and purge of the precursor on the clean face at 400 °C, in rev-vdW-DF2's simulation.", "gases_given_off_less_taken_up_per_nm2": {"ZrCpCl3(g)": -3.0, "H2(g)": 2.9, "ZrCl4(g)": 2.1, "AlCp(g)": 0.24, "AlCl(g)": 0.22, "C2H2(g)": 0.17, "AlCl3(g)": 0.08}, "left_on_each_nm2": {"CCHCHCC*": 0.76, "cyclo[CCCHCHCH]*": 0.72, "C*": 0.71, "Zr(cyclo[CCHCHCHCH])*": 0.54, "C2*": 0.4, "Zr(Cp)*": 0.3}, "one_of_its_routes": "ZrCpCl3(g) → 1/4 Zr(Cp)* + 3/4 ZrCl4(g) + 3/4 cyclo[CCCHCHCH]* + 3/4 H2(g)", "steps": [{"step": "ZrCpCl3(g) → ZrCpCl3*", "values": "as above"}, {"step": "ZrCpCl3* → ZrCpCl2* + Cl*", "times": "1/4", "values": "as above"}, {"step": "ZrCpCl3* → Zr(cyclo[CCHCHCHCH])Cl3* + H*", "times": "3/4", "values": "as above"}, {"step": "Zr(cyclo[CCHCHCHCH])Cl3* → ZrCl3* + cyclo[CCHCHCHCH]*", "times": "3/4", "values": "as above"}, {"step": "ZrCpCl2* → ZrCpCl* + Cl*", "times": "1/4", "rev-vdW-DF2": [-0.2, 0.39, 8.8, 9.5, 10.0], "r²SCAN+rVV10": [-0.21, 0.45, 8.1, 8.9, 9.5], "optB88-vdW": [-0.17, 0.39, 8.7, 9.4, 9.9], "RPBE": [-0.31, 0.36, 9.1, 9.8, 10.2], "bonds_at_the_saddle": "Zr–Cl 3.45 Å", "log10_prefactor": 12.9}, {"step": "ZrCpCl* → Zr(Cp)* + Cl*", "times": "1/4", "rev-vdW-DF2": [-0.09, 0.53, 7.4, 8.4, 9.1], "r²SCAN+rVV10": [-0.06, 0.61, 6.6, 7.7, 8.5], "optB88-vdW": [-0.09, 0.52, 7.5, 8.5, 9.2], "RPBE": [-0.23, 0.46, 8.2, 9.0, 9.6], "bonds_at_the_saddle": "Zr–Cl 3.46 Å", "log10_prefactor": 13.0}, {"step": "cyclo[CCHCHCHCH]* → cyclo[CCCHCHCH]* + H*", "times": "3/4", "values": "as above"}, {"step": "ZrCl3* + Cl* → ZrCl4*", "times": "3/4", "rev-vdW-DF2": [-0.47, 0.5, 7.4, 8.4, 9.0], "r²SCAN+rVV10": [-0.55, 0.57, 6.6, 7.7, 8.5], "optB88-vdW": [-0.49, 0.46, 7.9, 8.7, 9.3], "RPBE": [-0.35, 0.46, 7.9, 8.7, 9.3], "bonds_at_the_saddle": "Zr–Cl 5.70 Å", "log10_prefactor": 12.8}, {"step": "ZrCl4* → ZrCl4(g)", "times": "3/4", "rev-vdW-DF2": [2.44, 2.44, -7.7, -3.3, -0.3], "r²SCAN+rVV10": [2.6, 2.6, -9.4, -4.8, -1.6], "optB88-vdW": [2.44, 2.44, -7.7, -3.3, -0.3], "RPBE": [1.11, 1.11, 6.5, 8.4, 9.7], "log10_prefactor": 18.1}, {"step": "2 H* → H2*", "times": "3/4", "values": "as above"}, {"step": "H2* → H2(g)", "times": "3/4", "values": "as above"}]}, "by_thermodynamics": {"about": "Each reactant's most favourable overall reaction by itself or with the film, whatever its rate, among the calculated solids and this network's gases, by rev-vdW-DF2's free energy at 300 °C.", "ZrCpCl3": {"reaction": "19/13 ZrAl3(s) + ZrCpCl3(g) → 11/13 Al4C3(s) + 32/13 ZrC(s) + 1/2 [AlCl3]2(g) + 5/2 H2(g)", "electronic energy, and free energy at 200, 300 and 400 °C with each gas at 1 bar, in eV": {"rev-vdW-DF2": [-1.94, -3.41, -3.58, -3.75], "r²SCAN+rVV10": [-2.13, -3.59, -3.76, -3.94], "optB88-vdW": [-2.58, -4.05, -4.22, -4.4], "RPBE": [0.05, -1.42, -1.58, -1.76]}, "agreement": "The functionals agree on the sign at 300 °C, where they differ by up to 2.64 eV, or 80% of its mean size."}, "AlCl3": {"reaction": "AlCl3(g) → 1/2 [AlCl3]2(g)", "electronic energy, and free energy at 200, 300 and 400 °C with each gas at 1 bar, in eV": {"rev-vdW-DF2": [-0.63, -0.22, -0.14, -0.06], "r²SCAN+rVV10": [-0.72, -0.3, -0.23, -0.15], "optB88-vdW": [-0.65, -0.24, -0.16, -0.08], "RPBE": [-0.46, -0.05, 0.03, 0.11]}, "agreement": "The functionals disagree on the sign at 300 °C, where they differ by up to 0.26 eV, or 186% of its mean size."}, "H2": "none"}, "decomposition_in_the_gas": {"method": "Single points in Gaussian bases in our DFT code, on PBE0-D3(BJ) structures, for the single steps that a search with the learned potential OrbMol-v2 found likeliest. Saddles have transition-state theory's rates, and bonds that break without one a ceiling, from rejoining at every collision. The rates are for 10 Pa of the vapour in 100 Pa of N2, and are forward ones alone, so less is lost where the products rejoin. Surfaces, chains and routes of several steps aren't counted, and can be far faster. Against 5 measured rates of silanes' and aluminium alkyls' eliminations at high pressure, the rates were off by a mean factor of 18.1 in ωB97M-V, 19.8 in PBE0-D3(BJ) and 86.0 in r²SCAN-D4. As free-energy barriers, in ωB97M-V, 8 differences between them of over 0.2 eV (0.68 on average) were 29% off, and 100% had the right sign. So ωB97M-V missed our pass mark (tenfold, with differences under 50% off and 85% right in sign). No transition metal's rate was checked, nor the slowing at low pressure. These rates aren't in the simulation.", "ZrCpCl3": {"fastest_at_400_°C": "ZrCpCl3 → ZrCl3 + Cp", "log10 of a ceiling on the calculated channels' forward rate per second at 200, 300 and 400 °C": {"ωB97M-V": [-26.3, -18.4, -12.9], "PBE0-D3(BJ)": [-25.7, -17.9, -12.4], "r²SCAN-D4": [-24.3, -16.7, -11.4], "ωB97M(2)": [-27.6, -19.5, -13.8], "CCSD(T)": [-27.1, -19.1, -13.4]}}, "AlCl3": {"fastest_at_400_°C": "AlCl3 → AlCl2 + Cl", "log10 of a ceiling on the calculated channels' forward rate per second at 200, 300 and 400 °C": {"ωB97M-V": [-40.4, -30.4, -24.0], "PBE0-D3(BJ)": [-38.6, -28.8, -22.6], "r²SCAN-D4": [-38.8, -29.1, -22.9], "ωB97M(2)": [-39.3, -29.6, -23.4], "CCSD(T)": [-39.3, -29.6, -23.4]}, "notes_on_the_results": {"doubts": ["The splitting of Al2Cl6 isn't counted as decomposition. In ωB97M-V, 0.134% of the formula units in 10 Pa are single AlCl3 at 100 °C, and 99.8% at 400 °C. The total lacks their reactions with each other, and the oligomers' own channels."]}}, "H2": {"fastest_at_400_°C": "H2 → 2 H", "log10 of a ceiling on the calculated channels' forward rate per second at 200, 300 and 400 °C": {"ωB97M-V": [-39.8, -31.6, -25.8], "PBE0-D3(BJ)": [-38.0, -30.1, -24.5], "r²SCAN-D4": [-39.4, -31.3, -25.6], "ωB97M(2)": [-39.8, -31.6, -25.8], "CCSD(T)": [-40.2, -31.9, -26.1]}}}}, "simulated_growth": {"about": "Simulated every 25 °C. Growth is the metal's atoms a nm² in the last cycle, and counts from 0.15. It's unlimited, as in chemical vapour deposition, if it's over 30 or if a dose of the precursor by itself still deposits over a quarter as much after 200 to 1,900 s of it, on the shared steps, which lack any traps or routes that this cycle's add. That deposit may then still be changing, by tenfold or more. What one reactant deposits otherwise is named at about that share, and etching is a net loss of the metal. Such rates assume an endless supply of gas. Self-limited growth needn't be saturated, since the cycle may clear the residues that stop a reactant by itself. A window is where growth is self-limited, the metal's share of the deposit is within 9 at.% of the film's, the precursor doesn't go on depositing with its residues, and no foreign solid is named. One is named only if it's favoured at the end of every dose (in unlimited growth, of the precursor's), among the elements and the incomplete set of compounds, nearly all binary, that were calculated. The face also has to hold over one atom a nm² of each of its foreign elements, even if only in whole ligands, so a solid may be favoured within a window too. Of several, the one that gains most for each of its atoms is named, though another may be more stable. All four functionals put every checked deposition from a halide, a carbonyl or RuO4 too far uphill, by about half of its enthalpy's mean size, so a lack of growth, or etching, may be false even where they agree.", "doubt": "The precursor's carbon has no sink in the model's main runs, so any that stays shuts the face, and limits the growth by assumption. A lack of deposition by the precursor alone, or a window's upper end, is therefore no sign that it's stable. In the other limit, if its carbon can also become graphite with no barrier, which may be too easy, the precursor alone first goes on depositing at 450 °C in rev-vdW-DF2. Only bare C atoms and chains become graphite, so any other fragments can jam the face, and delay that by over 100 K. In rev-vdW-DF2 at 350 to 400 °C a dose converts or removes nearly all of the main solid in the one layer within reach, so with a deeper reach it might go on.", "rev-vdW-DF2": {"outcomes": {"50 to 75 °C": "no growth of ZrAl3", "100 to 275 °C": "no growth of ZrAl3, with solid ZrC favoured", "300 to 325 °C": "etching, with solid ZrC favoured", "350 °C": "etching, with solid ZrC favoured; a dose converts or removes nearly all of the main solid within reach, so the amounts may depend on that assumed depth", "375 to 425 °C": "etching, with solid C favoured; a dose converts or removes nearly all of the main solid within reach, so the amounts may depend on that assumed depth", "450 to 650 °C": "etching; a dose converts or removes nearly all of the main solid within reach, so the amounts may depend on that assumed depth"}, "°C": [100, 150, 200, 250, 300, 350, 400], "Zr in a cycle": [0, 0, 0, -0.033, -0.39, -3.7, -3.8], "Al in a cycle": [-0.0052, 0, -0.014, -0.1, -1.2, -11, -11], "Zr from the precursor alone, with no sink for its carbon": [0, 0, 0, 0, 0, 0, 0], "Zr from the precursor alone, if its residues can form solids, and its carbon graphite, with no barrier": [0, 0, 0, 0, 0, 0.0063, 0.038], "still_changing_in_the_last_cycle": "225 °C", "where_the_film_loses_almost_only_Al,_which_can't_last": "100 and 200 °C", "C left in broken ligands by its first dose": [0.019, 0.49, 2.1, 5.7, 9.6, 11, 12], "at_275_°C_where_the_cycles_give_no_growth": {"left_on_each_nm2": {"cyclo[CCCHCHCH]*": 2.5, "AlCl3*": 1.8, "Cl*": 0.17, "AlCl2*": 0.11}}}, "r²SCAN+rVV10": {"outcomes": {"50 to 125 °C": "no growth of ZrAl3", "150 to 375 °C": "no growth of ZrAl3, with solid ZrC favoured", "400 to 475 °C": "etching, with solid ZrC favoured", "500 °C": "etching, with solid C favoured; a dose converts or removes nearly all of the main solid within reach, so the amounts may depend on that assumed depth", "525 °C": "etching, with solid ZrC favoured; a dose converts or removes nearly all of the main solid within reach, so the amounts may depend on that assumed depth", "550 to 650 °C": "etching; a dose converts or removes nearly all of the main solid within reach, so the amounts may depend on that assumed depth"}, "°C": [100, 150, 200, 250, 300, 350, 400], "Zr in a cycle": [0, 0, 0, 0, -0.041, -0.11, -0.16], "Al in a cycle": [0, 0, 0, -0.029, -0.12, -0.32, -0.49], "Zr from the precursor alone, with no sink for its carbon": [0, 0, 0, 0, 0, 0, 0], "Zr from the precursor alone, if its residues can form solids, and its carbon graphite, with no barrier": [0, 0, 0, 0, 0.014, 0, 0.0064], "where_the_film_loses_almost_only_Al,_which_can't_last": "250 °C", "C left in broken ligands by its first dose": [0, 0.11, 0.99, 2.4, 4.3, 8.9, 11], "at_375_°C_where_the_cycles_give_no_growth": {"left_on_each_nm2": {"cyclo[CCCHCHCH]*": 1.1, "CCHCHCC*": 0.73, "C*": 0.38, "C2H2*": 0.12}}}, "optB88-vdW": {"outcomes": {"50 to 75 °C": "no growth of ZrAl3, with solid ZrCl2 favoured", "100 to 225 °C": "no growth of ZrAl3, with solid ZrC favoured", "250 to 275 °C": "etching, with solid ZrC favoured", "300 °C": "etching, with solid ZrC favoured; a dose converts or removes nearly all of the main solid within reach, so the amounts may depend on that assumed depth", "325 to 475 °C": "etching, with solid C favoured; a dose converts or removes nearly all of the main solid within reach, so the amounts may depend on that assumed depth", "500 to 650 °C": "etching; a dose converts or removes nearly all of the main solid within reach, so the amounts may depend on that assumed depth"}, "°C": [100, 150, 200, 250, 300, 350, 400], "Zr in a cycle": [0, 0, -0.021, -0.18, -1.4, -3.8, -3.8], "Al in a cycle": [-0.015, -0.039, -0.064, -0.55, -4.3, -11, -11], "Zr from the precursor alone, with no sink for its carbon": [0, 0, 0, 0, 0, 0, 0], "Zr from the precursor alone, if its residues can form solids, and its carbon graphite, with no barrier": [0, 0, 0, 0, 0, 0, 0.034], "still_changing_in_the_last_cycle": "100 °C", "where_the_film_loses_almost_only_Al,_which_can't_last": "75 and 150 to 175 °C", "C left in broken ligands by its first dose": [0.0056, 0.2, 1.1, 4.4, 8.4, 9.5, 9.3], "at_225_°C_where_the_cycles_give_no_growth": {"left_on_each_nm2": {"AlCl3*": 3.0, "cyclo[CCCHCHCH]*": 2.4, "CH2*": 0.22, "CHCHC*": 0.19}}}, "RPBE": {"outcomes": {"50 to 225 °C": "no growth of ZrAl3", "250 to 275 °C": "etching", "300 to 650 °C": "etching; a dose converts or removes nearly all of the main solid within reach, so the amounts may depend on that assumed depth"}, "°C": [100, 150, 200, 250, 300, 350, 400], "Zr in a cycle": [0, 0, -0.0096, -0.3, -3.8, -3.8, -3.8], "Al in a cycle": [0, -0.008, -0.032, -0.89, -11, -11, -11], "Zr from the precursor alone, with no sink for its carbon": [0, 0, 0, 0, 0, 0, 0.0052], "Zr from the precursor alone, if its residues can form solids, and its carbon graphite, with no barrier": [0, 0, 0, 0, 0, 0, 0.0059], "still_changing_in_the_last_cycle": "200 °C", "where_the_film_loses_almost_only_Al,_which_can't_last": "125 to 175 °C", "C left in broken ligands by its first dose": [0, 0, 0, 0, 0, 0.028, 0.19], "at_225_°C_where_the_cycles_give_no_growth": {"left_on_each_nm2": {"Cl*": 1.2}}}, "rev-vdW-DF2, if every adsorbate crowds every other": {"50 to 150 °C": "no growth of ZrAl3", "175 to 275 °C": "no growth of ZrAl3, with solid ZrC favoured", "300 to 325 °C": "etching, with solid ZrC favoured", "350 °C": "etching, with solid ZrC favoured; a dose converts or removes nearly all of the main solid within reach, so the amounts may depend on that assumed depth", "375 to 425 °C": "etching, with solid C favoured; a dose converts or removes nearly all of the main solid within reach, so the amounts may depend on that assumed depth", "450 to 475 °C": "etching; a dose converts or removes nearly all of the main solid within reach, so the amounts may depend on that assumed depth", "500 to 650 °C": "etching; a dose converts or removes nearly all of the main solid within reach, so the amounts may depend on that assumed depth; the precursor by itself deposits more if its residues can form ZrC"}, "rev-vdW-DF2, if a metal atom can join or leave the film with one halogen, as at a kink": {"50 to 75 °C": "no growth of ZrAl3", "100 to 225 °C": "no growth of ZrAl3, with solid ZrC favoured", "250 to 275 °C": "etching, with solid ZrC favoured", "300 to 425 °C": "etching, with solid C favoured; a dose converts or removes nearly all of the main solid within reach, so the amounts may depend on that assumed depth", "450 to 650 °C": "etching; a dose converts or removes nearly all of the main solid within reach, so the amounts may depend on that assumed depth"}}, "one_simulated_cycle": {"about": "Cycle 5 of rev-vdW-DF2's simulation at 400 °C, on each nm². Only the largest amounts are given.", "doses": [{"dose": "ZrCpCl3", "gases_given_off_less_taken_up": {"ZrCpCl3(g)": -1.4, "H2(g)": 1.4, "ZrCl4(g)": 1.3, "AlCl(g)": 0.37, "AlCl3(g)": 0.31, "C2H2(g)": 0.17, "AlCp(g)": 0.09}, "left_after_its_purge": {"CCHCHCC*": 1.1, "cyclo[CCCHCHCH]*": 1.0, "C*": 0.77, "C2*": 0.47, "Zr(cyclo[CCHCHCHCH])*": 0.1, "CHCHC*": 0.1}, "change_in_solids": {"ZrAl3(s)": -0.77, "ZrAl2(s)": 0.67, "Zr2Al3(s)": 0.042}}, {"dose": "AlCl3", "gases_given_off_less_taken_up": {"AlCl(g)": 24, "AlCl3(g)": -15, "ZrCl4(g)": 3.7, "AlHCl2(g)": 1.4, "[AlCl3]2(g)": -0.19, "C2H2(g)": 0.17, "ZrCpCl3(g)": 0.15}, "left_after_its_purge": {"Cl*": 2.2, "CCHCHCC*": 1.6, "C2*": 1.3, "C*": 0.82, "AlCl4*": 0.43, "cyclo[CCCHCHCH]*": 0.084}, "change_in_solids": {"ZrAl3(s)": -3.0, "ZrAl2(s)": -0.67, "Zr2Al3(s)": -0.042}}, {"dose": "H2", "gases_given_off_less_taken_up": {"C2H2(g)": 2.5, "H2(g)": -2.4, "AlCl3(g)": 0.44, "HCl(g)": 0.43, "C2H4(g)": 0.041, "CpH(g)": 0.034, "ZrCpCl3(g)": 0.0055}, "left_after_its_purge": {"Cl*": 2.2, "C*": 0.86, "cyclo[CCCHCHCH]*": 0.5, "C2*": 0.49, "CCHCHCC*": 0.48}, "change_in_solids": {}}]}, "simulated_window_up_to_400_°C": {"rev-vdW-DF2": "none", "r²SCAN+rVV10": "none", "optB88-vdW": "none", "RPBE": "none", "agreement": "No functional has one.", "rev-vdW-DF2, if every adsorbate crowds every other": "none", "rev-vdW-DF2, if a metal atom can join or leave the film with one halogen, as at a kink": "none"}}